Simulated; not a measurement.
{"formula": "Bi4GeTe7", "space_group": "P-3m1", "property": "an insulator's quasiparticle gap, as photoemission measures it", "method": {"name": "G₀W₀, starting from the crystal as relaxed in r²SCAN+rVV10", "program": "dft", "settings": {"start": "r²SCAN"}, "as_run": ["G₀W₀ from r²SCAN, by the DFT code, on the structure that r²SCAN+rVV10 relaxed in the DFT code, with the screening's full dependence on frequency and without spin–orbit coupling or phonons."], "by_quantity": ["band gap, least direct gap: G₀W₀ from r²SCAN"], "in_general": "One step of many-body perturbation theory corrects a starting functional's band edges for screened exchange and correlation. Excitons, phonons and spin–orbit coupling, which usually lower absorption edges, are left out. Started from r²SCAN it averaged 0.1 eV above 24 simple solids' measured gaps, and started from HSE06 0.3, scattering by 0.2. From r²SCAN, shallow filled d levels left gaps too narrow, by 1.4 eV in CuCl and 0.5 in ZnO, probably partly because our basis is incomplete. The DFT code calculates the quasiparticle levels. Our own scripts extrapolate them in plane waves and k-points, interpolate the corrections onto the crystal's denser bands, and for heavy atoms may estimate spin–orbit coupling from its effect in r²SCAN.", "caveats": ["The real crystal has Ge and Bi partly mixed. This is an ordered model of it."]}, "notes": ["G₀W₀ from r²SCAN, by the DFT code, on the structure that r²SCAN+rVV10 relaxed in the DFT code, with the screening's full dependence on frequency and without spin–orbit coupling or phonons."], "caution": "Some of these results are doubtful; see the notes after them.", "values": {"band_gap_by_G₀W₀_from_r²SCAN_in_eV": 0.99, "least_direct_gap_by_G₀W₀_from_r²SCAN_in_eV": 0.99, "excess_of_the_least_direct_gap_over_the_band_gap_by_G₀W₀_from_r²SCAN_in_eV": 0}, "structure": {"cell": {"a": 4.359, "c": 24.436}, "sites": [["Bi", "2d", "1/3", "2/3", 0.1523], ["Bi", "2d", "1/3", "2/3", 0.4159], ["Ge", "1a", 0, 0, 0], ["Te", "1b", 0, 0, 0.5], ["Te", "2c", 0, 0, 0.2231], ["Te", "2d", "1/3", "2/3", 0.6549], ["Te", "2d", "1/3", "2/3", 0.9329]], "relaxed_in": "r²SCAN+rVV10", "starting_structure": "a calculated one from the Materials Project"}, "notes_on_the_results": {"notes": ["Band gap by G₀W₀: 0.99 eV, direct, at A.", "In r²SCAN without rVV10, G₀W₀'s two edge states lie 0.81 eV apart. With bare exact exchange in place of r²SCAN's exchange and correlation they would lie 4.5 eV apart, so screening takes back 3.5 eV. The quasiparticles' weights Z are 0.76 at the top and 0.77 at the bottom.", "Convergence: 36 k-points, with the screening and the empty bands cut off at 100 eV, give an unconverged 0.89 eV. Extrapolating the mesh, from 16 and 36 points, changes that by +0.02 eV. Extrapolating the basis, by runs with harder PAW files and cutoffs of up to 260 eV on a coarser mesh, and by a remainder that is fitted to higher cutoffs in small cells, changes it by +0.08 eV. An edge lies between the mesh's points, where the correction is interpolated. The numerical error is about ±0.06 eV, mostly from the basis.", "Spin–orbit coupling on Bi and Te can narrow the gap by tenths of an eV or more where their p or d states form a band edge, above all a degenerate one. It leaves r²SCAN with little or no gap, so its effect isn't estimated."], "on_the_method": {"caveats": ["An edge lies between the mesh's points, where the correction is interpolated. The numerical error is about ±0.06 eV, mostly from the basis."], "uncertainty_of_the_calculation": {"band gap": "0.06 eV"}}}, "run_times": {"this_calculation": ["G₀W₀@r²SCAN quasiparticle energies with their ground state, 3 runs (12 atoms): from 14 s (16 k-points, 1,006 bands, 100 eV screening cutoff) to 36 s (4 k-points, 2,044 bands, 165 eV screening cutoff) on 16 vCPUs, summing to 85 s.", "G₀W₀@r²SCAN quasiparticle energies with their ground state, 2 runs (12 atoms, 4 k-points): 18 s (1,006 bands, 100 eV screening cutoff) and 40 s (1,092 bands, 105 eV screening cutoff) on 4 vCPUs (AMD EPYC).", "G₀W₀@r²SCAN quasiparticle energies with their ground state (12 atoms, 4 k-points, 3,937 bands, 260 eV screening cutoff): 96 s on 60 vCPUs (Intel Xeon).", "r²SCAN+rVV10 single point with band energies (12 atoms, 98 k-points, bands at 5 k-points): 15 s on 4 vCPUs (AMD EPYC).", "r²SCAN single point, 2 runs (12 atoms): 7 s (27 k-points) and 13 s (144 k-points) on 4 vCPUs (AMD EPYC).", "r²SCAN single point with band energies (12 atoms, 98 k-points, bands at 39 k-points): 8 s on 16 vCPUs (AMD EPYC).", "r²SCAN single point with band energies, 2 runs (12 atoms, 98 k-points): 11 s (bands at 3 k-points) and 25 s (bands at 1 k-point) on 4 vCPUs (AMD EPYC).", "r²SCAN+SOC single point with band energies (12 atoms, 36 k-points, with a search for the band edges over many further k-points): 22 s on 16 vCPUs (AMD EPYC).", "Together these used 2.3 vCPU-hours."]}}